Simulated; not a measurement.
{"step": "Ir(EtCp)(cod)* → Ir(cyclo[CCH2CH2CHCHCH2CH2CH])(EtCp)* + H*", "abbreviations": {"EtCp": "ethylcyclopentadienyl, C7H9", "cod": "1,5-cyclooctadiene, C8H12"}, "face": "IrSi(011)", "about": "Part of a network of reactions for the thermal atomic layer deposition of IrSi on itself. The slab was cut from the crystal at rev-vdW-DF2's lattice (a = 5.556, b = 3.295, c = 6.265 Å), and is 7.4 Å thick, with its lowest 50% of atoms held and Si outermost. In rev-vdW-DF2 it had the lowest surface energy, by only 1 to 3%, of 38 endings of 9 low-index faces that aren't polar, each in its smallest cell, at chemical potentials midway between those of the film's equilibria with its two neighbouring solids. In rev-vdW-DF2's tests of this slab with Cl, CO and an adatom, a finer k-mesh than the energies' moved an energy of adsorption by up to 0.03 eV (1.6%), and more held layers by 0.07 eV (4.1%), where the percentages are of those energies' mean size.", "method": "Plane-wave PAW DFT in our DFT code. rev-vdW-DF2 made the structures and vibrations, from starts that learned potentials proposed, and r²SCAN+rVV10, optB88-vdW and RPBE are single points on those structures. optB88-vdW is close kin to rev-vdW-DF2, so their agreement shows little, and RPBE has no dispersion, so it binds large fragments too weakly. A star marks what is adsorbed. Each fragment is alone in its cell on a clean face, where a film that grows is crowded and rough. Energies are electronic, with no zero-point energy unless they say so. The slab is Ir48Si48, with its lowest 48 atoms held, in a cell of 1.57 nm² by 27.5 Å, with a dipole correction. Its k-mesh is 2×2 shifted for structures and 2×2 shifted for energies, which are extrapolated from a Gaussian smearing of 0.2 eV. Each energy had a search for lower electronic states. rev-vdW-DF2's also tested for a magnet, and the other methods have spin only where it found one. Wavenumbers are with the slab held still, so by the reduced mass the stretch of a bond to one of its atoms is too low, by up to about half where that atom is much the lighter. Reactants and products are each at their lowest found, and apart, from runs that aren't among those timed here. For a metal complex that any cycle doses, a whole silane, H2, O2, O3 and N2O, that is only among the forms in which it lands from the gas. Free molecules and solids were relaxed in rev-vdW-DF2 too, in cells and meshes of their own, and each method has one cutoff for them and the slab. Atoms count as bonded within 1.22 times the sum of their covalent radii plus 0.1 Å, and hollows of different stacking aren't told apart.", "search": "The learned potential PET-MAD began 18 scans and 40 guesses with the bonds half made, and refined the lowest, which it also tried at 24 other places. Another learned potential climbed from 32 copies of the lowest tops. A second search began from a low pose of Ir(EtCp)(cod)* that DFT had relaxed, and DFT also tried pulling that apart. DFT tried 4 of the lowest paths, and a lower one may exist. Moves between sites and conformers are taken to be faster than the step. One calculator jumped between all these structures, which is the likely cause of any warning on its trajectory's energy.", "known_errors": ["Against 15 barriers of small molecules on Ru, Rh, Ir and NiAl, derived from measurements (three are those of functionals that match molecular beams, one of them RPBE), the mean absolute error was 0.41 eV (46% of the mean size) in rev-vdW-DF2, 0.50 (55%) in r²SCAN+rVV10, 0.35 (39%) in optB88-vdW and 0.16 (18%) in RPBE. On average rev-vdW-DF2 put the 7 from the gas 0.56 eV (77%) too low, the 5 splittings on the surface 0.29 eV (31%) too low and the 3 recombinations 0.28 eV (22%) too high. In rev-vdW-DF2, 29 differences between them of over 0.2 eV (0.87 on average) were 58% off, and 86% had the right sign. So rev-vdW-DF2 missed our pass mark (0.2 eV and 25%, with differences under 50% off and 85% right in sign). RPBE met it. Trends between faces are barely tested. No measured case had a halogen, a precursor or a large ligand, or was on Mo or a silicide.", "In all 26 whole reactions that were checked against tabulated enthalpies (of metal halides, carbonyls and RuO₄), all four methods put the way from the gaseous precursor to the film too far uphill, by a mean 1.6 to 1.9 eV a molecule (47% to 57% of the mean size). Their spread doesn't show this error, and how it's shared among the steps is unknown.", "A random 162 steps were searched again on PET-MAD alone, about three times as hard and from another seed. In rev-vdW-DF2 its top was over 0.1 eV lower (about 14% of a typical barrier) in 24, and that much higher in 11. Only 10 of the lower ones were converged saddles that lead to the products, and those were at most 0.5 eV lower.", "As a test of the program alone, VASP made r²SCAN+rVV10 single points on the same structures for 1099 steps of smaller fragments without spin. Its barriers differed from our DFT code's by a mean 0.004 eV (0.6% of their mean size), and by at most 0.03."], "outcome": "The top is a saddle that was converged on DFT's forces, with a negative curvature along its mode. DFT relaxations from its two sides gave the structures before and after it. Those could stop at 0.05 eV/Å, so either may be a shelf and no true minimum.", "top_above_the_reactants_eV": {"rev-vdW-DF2": 0.32, "r²SCAN+rVV10": 0.22, "optB88-vdW": 0.37, "RPBE": 0.09, "range": "0.28 eV, 112% of their mean size (0.15 eV without RPBE)"}, "top_above_the_free_molecule_eV": {"rev-vdW-DF2": -1.06, "r²SCAN+rVV10": -1.43, "optB88-vdW": -1.13, "RPBE": 0.75, "range": "2.18 eV, 200% of their mean size (0.37 eV without RPBE)", "signs": "differ, but only by RPBE's"}, "reaction_energy_eV": {"rev-vdW-DF2": -0.75, "r²SCAN+rVV10": -1.21, "optB88-vdW": -0.49, "RPBE": -0.21, "range": "1.00 eV, 150% of their mean size (0.72 eV without RPBE)", "signs": "agree"}, "rates": {"about": "By transition-state theory, at kT/h over the highest in free energy of the top and the two sides, with no tunnelling, diffusion or count of equivalent paths. Where two fragments meet, a constant is per site, and is to be multiplied by both coverages. The adsorbate's atoms vibrate harmonically on a rigid slab, with imaginary modes and those under 50 cm⁻¹ raised to that, which understates the entropy of what is loosely bound.", "°C": [200, 300, 400], "forward": {"rev-vdW-DF2_zero_point_change_to_the_top_eV": -0.11, "rev-vdW-DF2_prefactor_over_the_top_at_300_°C_per_s": "4.2e+12", "log10_rate_constant_per_s": {"rev-vdW-DF2": [10.3, 10.8, 11.1], "r²SCAN+rVV10": [11.4, 11.7, 11.9], "optB88-vdW": [9.7, 10.3, 10.7], "RPBE": [12.8, 12.8, 12.8], "range": [3.1, 2.5, 2.1], "range_without_RPBE": [1.7, 1.4, 1.2]}}, "backward": {"rev-vdW-DF2_zero_point_change_to_the_top_eV": 0.03, "rev-vdW-DF2_prefactor_over_the_top_at_300_°C_per_s": "2.1e+13", "log10_rate_constant_per_s": {"rev-vdW-DF2": [1.6, 3.6, 5.0], "r²SCAN+rVV10": [-2.2, 0.5, 2.4], "optB88-vdW": [3.7, 5.4, 6.6], "RPBE": [9.7, 10.3, 10.8], "range": [11.9, 9.8, 8.4], "range_without_RPBE": [5.9, 4.9, 4.2]}}, "from_the_gas": {"about": "Of an ideal gas that is trapped at every collision, and then either leaves or takes this step, on 15 sites a nm².", "collisions_per_site_and_s_at_10_Pa": [4100.0, 3700.0, 3400.0], "log10_chance_per_collision": {"rev-vdW-DF2": [0.0, 0.0, 0.0], "r²SCAN+rVV10": [0.0, 0.0, 0.0], "optB88-vdW": [0.0, 0.0, 0.0], "RPBE": [-13.7, -12.3, -11.3], "range": [13.7, 12.3, 11.3], "range_without_RPBE": [0.0, 0.0, 0.0]}}}, "in_rev-vdW-DF2": {"apart": {"Ir(EtCp)(cod)*": "Ir to 1 Si", "Ir(cyclo[CCH2CH2CHCHCH2CH2CH])(EtCp)*": "Ir to 2 Ir and 2 Si; C to 1 Ir; C to 1 Si", "H*": "H to 1 Ir"}, "along_the_path": {"before": {"eV_against_the_top_on_the_structures_mesh": -0.07, "parting_C28–H29_Å": 1.23, "bonded": "C to 1 Si"}, "top": {"eV_against_the_top_on_the_structures_mesh": 0.0, "parting_C28–H29_Å": 1.57, "bonded": "C to 1 Si"}, "after": {"eV_against_the_top_on_the_structures_mesh": -0.14, "parting_C28–H29_Å": 2.2, "bonded": "C to 1 Si"}}, "at_the_top": {"bonds_to_the_slab_Å": {"C28–Si(s)": [1.95]}, "own_bonds_Å": {"C2–C6": 1.52, "Ir1–C9": 2.33, "C6–C9": 1.5, "Ir1–C10": 2.26, "C9–C10": 1.44, "Ir1–C12": 2.23, "C10–C12": 1.44, "Ir1–C14": 2.19, "C12–C14": 1.43, "Ir1–C16": 2.26, "C9–C16": 1.43, "C14–C16": 1.45, "Ir1–C18": 2.15, "Ir1–C20": 2.15, "C18–C20": 1.43, "C20–C22": 1.51, "C22–C25": 1.53, "Ir1–C28": 2.31, "C25–C28": 1.53, "Ir1–H29": 1.64, "Ir1–C30": 2.14, "C28–C30": 1.45, "C30–C32": 1.52, "C18–C35": 1.53, "C32–C35": 1.54}, "bader_charge_e": -0.0, "bader_charges_e": {"Ir1": 0.58, "C2": 0.03, "C6": 0.05, "C9": -0.05, "C10": -0.12, "C12": -0.08, "C14": -0.11, "C16": -0.11, "C18": -0.09, "C20": -0.08, "C22": 0.05, "C25": 0.03, "C28": -0.61, "C30": -0.09, "C32": 0.05, "C35": 0.06}, "work_function_eV": {"clean": 4.95, "with_it": 3.25}, "largest_move_of_a_slab_atom_Å": 0.16, "wavenumbers_cm-1": "497i 26 32 40 49 62 92 106 123 126 145 156 198 200 215 238 292 302 330 340 356 369 393 411 427 488 515 536 581 584 621 624 684 706 764 771 801 811 815 822 824 845 855 872 879 892 894 898 958 963 977 994 997 1005 1011 1036 1039 1047 1054 1060 1078 1143 1164 1183 1185 1206 1208 1221 1252 1255 1279 1283 1304 1310 1319 1339 1348 1356 1364 1375 1379 1406 1412 1419 1428 1435 1446 1452 1459 1463 1976 2868 2892 2907 2907 2919 2945 2947 2952 2960 2973 2981 2988 3006 3012 3021 3029 3051 3128 3145 3149", "structure_Å": "Ir1 0.00 0.00 3.62; C2 -3.70 -1.68 3.95; H3 -4.45 -2.31 3.46; H4 -4.10 -1.35 4.92; H5 -2.81 -2.30 4.14; C6 -3.36 -0.50 3.04; H7 -4.27 0.12 2.89; H8 -3.09 -0.84 2.03; C9 -2.29 0.42 3.54; C10 -1.57 1.36 2.72; H11 -1.69 1.50 1.65; C12 -0.68 2.12 3.55; H13 -0.04 2.94 3.22; C14 -0.79 1.60 4.88; H15 -0.25 1.95 5.76; C16 -1.79 0.55 4.87; H17 -2.12 -0.02 5.74; C18 1.11 -1.06 5.12; H19 0.78 -0.68 6.10; C20 2.00 -0.21 4.40; H21 2.30 0.73 4.88; C22 2.98 -0.72 3.37; H23 3.35 0.14 2.78; H24 3.86 -1.15 3.87; C25 2.37 -1.74 2.40; H26 2.97 -1.73 1.47; H27 2.43 -2.77 2.78; C28 0.91 -1.43 2.05; H29 0.92 0.12 2.26; C30 -0.13 -2.00 2.86; H31 -1.10 -2.12 2.35; C32 0.14 -3.07 3.91; H33 0.50 -3.99 3.41; H34 -0.83 -3.33 4.37; C35 1.11 -2.58 5.00; H36 0.81 -3.02 5.97; H37 2.13 -2.94 4.81; Si(s) 0.55 -1.14 0.15"}}, "notes": ["Ir(EtCp)(cod)* is taken as it lands from the gas, with no full bond from its Ir to the slab. A form with one may be much lower, and may be the one in which it lands on another face.", "In RPBE the reactant lies above the free molecule at this structure, so that method's rates here mean little."], "run_times": ["a search for a fragment's poses with the learned potential PET-MAD (133 atoms): 1,322 s on 16 vCPUs (AMD EPYC).", "a search for a step's saddles with the learned potential PET-MAD, 2 runs (133 atoms): 1,671 to 2,447 s each on 16 vCPUs (AMD EPYC, Intel Xeon).", "rev-vdW-DF2 search for a saddle and its ends in our DFT code, with the learned potential PET-MAD choosing the steps, 4 runs (133 atoms): 1,033 to 6,766 s each on 16 vCPUs (AMD EPYC, Intel Xeon).", "rev-vdW-DF2 relaxation of a slab in our DFT code (96 atoms): 55 s on 16 vCPUs (AMD EPYC).", "rev-vdW-DF2 single point on a slab in our DFT code, with a search for lower electronic states, 3 runs (96 to 133 atoms): 26 to 335 s each on 16 vCPUs (AMD EPYC).", "r²SCAN+rVV10 single point on a slab in our DFT code, with a search for lower electronic states, 2 runs (96 to 133 atoms): 161 to 525 s each on 16 vCPUs (AMD EPYC, Intel Xeon).", "optB88-vdW single point on a slab in our DFT code, with a search for lower electronic states, 2 runs (96 to 133 atoms): 31 to 123 s each on 16 vCPUs (AMD EPYC, Intel Xeon).", "RPBE single point on a slab in our DFT code, with a search for lower electronic states, 2 runs (96 to 133 atoms): 26 to 35 s each on 16 vCPUs (AMD EPYC).", "searches for saddles and their ends with a learned potential, and not DFT (133 atoms): 20 s on one shared H100.", "rev-vdW-DF2 force constants of an adsorbate by finite differences in our DFT code, 7 runs (133 atoms): 622 to 2,850 s each on 16 vCPUs (AMD EPYC, Intel Xeon)."]}